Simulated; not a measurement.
{"series": "dissociative adsorption, as the reaction changes (crystal: GaN; face: (10-10); cover of the other sites: none; at two bonded surface atoms (bare Sc and bare N))", "what_changes": "the reaction", "about": "These values are gathered from the members' own records, and the series may have further members that aren't given here. A pair of members is compared in the methods that have both. The methods disagree on it if two put it in opposite orders, each by more than any stated margin, and it's otherwise too close to tell if one is within that margin. Signs are counted likewise. A percentage is null where the mean size is within the margin. Agreement between methods doesn't show that they're right.", "quantities": [{"quantity": "the adsorption energy, in eV", "methods_and_checks": ["Plane-wave PAW DFT on slabs in the DFT code, with no zero-point terms. A learned potential proposed the structures, r²SCAN+rVV10 converged them, and any other method is a single point on those. This sort of step missed our check against measurements. Against 3 measured activation energies of hydrides' and HCl's sticking on Si(001) and Ge(001), with zero-point terms added and the lowest of our mechanisms for each, r²SCAN+rVV10 was off by 0.33 eV on average (98% of their mean size), and too low in each. On the same structures the error was 0.26 eV (77%) in HSE06-D3(BJ), 0.21 eV (62%) in rev-vdW-DF2, 0.19 eV (57%) in RPBE. An apparent activation energy of sticking is only a rough measure of the saddle's energy from the gas. RPBE has no dispersion term, so can put a state that dispersion binds, as it does a large adsorbed molecule, far too high. The methods' agreement is therefore also counted without it."], "members": [{"member": "Ga(CH₃)₃(g) → Ga(CH₃)₂* + CH₃*", "r²SCAN+rVV10": -2.3, "HSE06-D3(BJ)": -2.5, "rev-vdW-DF2": -1.97, "RPBE": -0.88, "ωB97M-V": -2.39}, {"member": "NH₃(g) → NH₂* + H*", "note": "In its lowest product a fragment is also bonded to a further atom of the surface, and other members may have missed such a form.", "r²SCAN+rVV10": -1.57, "HSE06-D3(BJ)": -1.62, "rev-vdW-DF2": -1.47, "RPBE": -1.09, "ωB97M-V": -1.6}], "agreement": {"margin": 0.03, "all methods but RPBE": {"on_each_member's_sign": {"agree": 2, "disagree": 0}, "on_each_pair's_order": {"agree": 1, "disagree": 0}}, "all methods": {"on_each_member's_sign": {"agree": 2, "disagree": 0}, "on_each_pair's_order": {"agree": 0, "disagree": 1}}, "HSE06-D3(BJ) against r²SCAN+rVV10": {"on_each_member's_sign": {"agree": 2, "disagree": 0}, "on_each_pair's_order": {"agree": 1, "disagree": 0}, "mean_difference": -0.125, "mean_absolute_difference_as_percent_of_the_mean_size": 6.5, "mean_absolute_difference_in_changes_between_members_as_percent_of_their_mean_size": 20.5}, "rev-vdW-DF2 against r²SCAN+rVV10": {"on_each_member's_sign": {"agree": 2, "disagree": 0}, "on_each_pair's_order": {"agree": 1, "disagree": 0}, "mean_difference": 0.215, "mean_absolute_difference_as_percent_of_the_mean_size": 11.1, "mean_absolute_difference_in_changes_between_members_as_percent_of_their_mean_size": 31.5}, "ωB97M-V against r²SCAN+rVV10": {"on_each_member's_sign": {"agree": 2, "disagree": 0}, "on_each_pair's_order": {"agree": 1, "disagree": 0}, "mean_difference": -0.06, "mean_absolute_difference_as_percent_of_the_mean_size": 3.1, "mean_absolute_difference_in_changes_between_members_as_percent_of_their_mean_size": 8.2}, "RPBE against r²SCAN+rVV10": {"on_each_member's_sign": {"agree": 2, "disagree": 0}, "on_each_pair's_order": {"agree": 0, "disagree": 1}, "mean_difference": 0.95, "mean_absolute_difference_as_percent_of_the_mean_size": 49.1, "mean_absolute_difference_in_changes_between_members_as_percent_of_their_mean_size": 128.8}}}]}